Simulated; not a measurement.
{"formula": "CsRbGeOSeS", "space_group": "C2/m", "property": "spin–orbit splittings at the band edges", "method": {"name": "r²SCAN with spin–orbit coupling", "program": "dft", "known_error": "In our tests on 11 semiconductors with no atom heavier than tellurium, r²SCAN's split-off energies were typically 5% under the measured ones (in Carrier and Wei, arXiv:cond-mat/0403409), while its gaps are usually too narrow, and its spin splittings have had only one test against measurement (Sakano et al., arXiv:1205.3005)."}, "notes": ["The bands, and so the gap, were made self-consistent with spin–orbit coupling, with no atom moved.", "The crystal has an inversion, which with time reversal keeps every level twofold, so no band's spins are split.", "Coordinates of k are in the reciprocal axes of the conventional cell.", "The remaining notes are on the crystal's structure and ground state.", "The gap in r²SCAN+rVV10 is typically 20 to 30% too narrow, by our tests."], "values": {"r²SCAN_gap_without_the_coupling_eV": 3.09, "r²SCAN_gap_with_the_coupling_eV": 3.02, "valence_top_at": "zone-boundary point k = (1, 0, −0.5)", "conduction_bottom_at": "Γ", "valence_spin_splitting_meV": 0, "valence_spin_splitting_coefficient_α_eV_Å": 0, "conduction_spin_splitting_meV": 0, "conduction_spin_splitting_coefficient_α_eV_Å": 0}, "structure": {"cell": {"a": 14.338, "b": 6.925, "c": 9.666, "beta": 129.78}, "sites": [["Cs", "4i", 0.0653, 0, 0.296], ["Rb", "4i", 0.3243, 0, 0.2162], ["Ge", "4i", 0.3936, 0, 0.8334], ["O", "4g", 0, 0.3163, 0], ["Se", "4i", 0.2124, 0, 0.7782], ["S", "4i", 0.3865, 0, 0.6042]], "relaxed_in": "r²SCAN+rVV10", "starting_structure": "a calculated one from the Open Quantum Materials Database"}, "ground_state": {"method": "r²SCAN+rVV10", "program": "dft", "energy_above_hull_meV_per_atom": 21, "magnetic_order": "none"}, "notes_on_the_results": {"notes": ["Without the coupling, neither edge is a threefold level that lies clear of the other bands, so no split-off energy is given."]}, "run_times": {"this_property": ["r²SCAN single point, 2 runs (12 atoms): 12 s (30 k-points) and 24 s (120 k-points) on 4 vCPUs (AMD EPYC).", "r²SCAN single point with band energies (12 atoms, 30 k-points, bands at 62 k-points): 15 s on 16 vCPUs (Intel Xeon).", "r²SCAN single point with band energies (12 atoms, 30 k-points, bands at 18 k-points): 14 s on 4 vCPUs (AMD EPYC).", "r²SCAN+SOC single point with band energies (12 atoms, 30 k-points, with a search for the band edges over many further k-points): 13 s on 16 vCPUs (AMD EPYC).", "Together these used 11 vCPU-minutes."]}}